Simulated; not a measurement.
{"formula": "SrAsS3", "space_group": "P1", "property": "band gap", "method": {"name": "HSE06, without phonons or spin–orbit coupling, but for the values that name the coupling", "program": "dft", "known_error": "In our tests on 150 semiconductors to which it gave 1 to 4 eV, HSE06 missed the measured gap by 0.3 eV on average, and was up to about 1 eV too narrow in ionic ones."}, "notes": ["HSE06's band edges were sought on its k-mesh, at points where the ground state's bands lie at or near their edges, and where its own levels pointed to a narrower gap. So a place that symmetry doesn't fix is usually taken from those bands, and is only rough.", "Coordinates of k are in the reciprocal axes of the conventional cell."], "structure": {"cell": {"a": 5.313, "b": 6.958, "c": 8.044, "alpha": 78.35, "beta": 87.35, "gamma": 70.89}, "sites": [["Sr", "1a", 0, 0, 0], ["Sr", "1a", 0.2283, 0.3396, 0.3393], ["As", "1a", 0.0034, 0.7975, 0.4621], ["As", "1a", 0.1028, 0.485, 0.857], ["S", "1a", 0.2461, 0.7445, 0.7213], ["S", "1a", 0.3553, 0.7338, 0.2993], ["S", "1a", 0.4094, 0.2258, 0.0071], ["S", "1a", 0.8179, 0.1335, 0.3674], ["S", "1a", 0.8229, 0.6128, 0.0414], ["S", "1a", 0.9489, 0.3487, 0.6848]], "relaxed_in": "r²SCAN+rVV10", "starting_structure": "a calculated one from the Alexandria database"}, "values": {"band_gap_eV": 2.53, "gap_type": "indirect", "valence_top_at": "zone-boundary point k = (0.5, 0, 0)", "conduction_bottom_at": "near k = (0.12, 0.07, −0.07)", "least_direct_gap_eV": 2.61, "least_direct_gap_at": "near k = (0.11, 0.06, −0.09)", "band_gap_with_spin_orbit_eV": 2.53}, "ground_state": {"method": "r²SCAN+rVV10", "program": "dft", "energy_above_hull_meV_per_atom": 102, "band_gap_eV": 1.88, "magnetic_order": "none"}, "notes_on_the_results": {"notes": ["Spin–orbit coupling doesn't change the gap in r²SCAN on this structure, and so is taken not to change HSE06's.", "The remaining notes are on the crystal's structure and ground state.", "The crystal lies 102 meV per atom above another structure of this formula, one built by analogy with a form of SrPS₃, in space group P2_1/c."]}, "run_times": {"this_property": ["HSE06 single point with band energies (10 atoms, 40 k-points, bands at 7 k-points): 29 s on 16 vCPUs (AMD EPYC).", "r²SCAN single point (10 atoms, 40 k-points): 12 s on 4 vCPUs (AMD EPYC).", "r²SCAN single point (10 atoms, 140 k-points): 14 s on 16 vCPUs (AMD EPYC).", "r²SCAN single point with band energies, 2 runs (10 atoms, 40 k-points): 10 s (bands at 69 k-points) and 12 s (bands at 155 k-points) on 16 vCPUs (AMD EPYC).", "r²SCAN single point with band energies, 2 runs (10 atoms, 40 k-points, bands at 30 k-points): 19 to 22 s each on 4 vCPUs (AMD EPYC).", "r²SCAN+SOC single point with band energies (10 atoms, 40 k-points, with a search for the band edges over many further k-points): 44 s on 16 vCPUs (AMD EPYC).", "Together these used 33 vCPU-minutes.", "Of these, the runs added for a study of the band edges with spin–orbit coupling (methods run: r²SCAN, r²SCAN+SOC) used 25 vCPU-minutes.", "A calculation may also rest on runs that weren't added for it."]}}